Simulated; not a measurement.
{"formula": "La2YCuS5", "space_group": "Pnma", "property": "relaxed structure and formation energy", "method": {"name": "r²SCAN", "program": "dft", "known_error": "On compounds other than oxides and halides in our tests, it missed measured formation enthalpies by 0.06 eV per atom and volumes by 1.6% on average. Its competing phases and elements may have used any of our builds. Put on one zero, their energies agreed within 0.13 meV per atom in nine of ten, but about one magnetic run in fifty ended in another state."}, "notes": ["A learned potential took the relaxation's first steps, and DFT finished it. No distortion of lower symmetry was looked for, except any that an order of spins or orbitals brings, so the crystal may be unstable against one.", "The hull is built from a list of measured and predicted phases of these elements, in the same method. Most of those were relaxed by a learned potential and then loosely by DFT, which in a few left the potential's cell as it was.", "In our tests the cohesive energies of 22 transition metals missed by 0.4 eV per atom on average, and a compound carries its elements' errors in proportion.", "A label such as La1 counts that element's sites, in the structure's order.", "Our list of phases has no other structure of this formula, so none was compared.", "r²SCAN puts Cu's and Ag's filled d levels too high, so such a compound's gap is typically 0.6 to 1.1 eV too narrow, and can close."], "structure": {"cell": {"a": 11.828, "b": 3.983, "c": 17.043}, "sites": [["La", "4c", 0.0253, 0.25, 0.1758], ["La", "4c", 0.3691, 0.25, 0.0997], ["Y", "4c", 0.3021, 0.25, 0.8648], ["Cu", "4c", 0.413, 0.25, 0.4993], ["S", "4c", 0.0111, 0.25, 0.6986], ["S", "4c", 0.0929, 0.25, 0.9278], ["S", "4c", 0.1139, 0.25, 0.4653], ["S", "4c", 0.2638, 0.25, 0.2705], ["S", "4c", 0.313, 0.25, 0.6128]], "relaxed_in": "r²SCAN", "before_relaxation": {"source": "a guess, made by putting other elements into another crystal's structure, and relaxing or resizing it with learned potentials", "space_group": "Pnma", "cell": {"a": 11.836, "b": 3.98, "c": 17.101}, "sites": [["La", "4c", 0.0263, 0.25, 0.1757], ["La", "4c", 0.3688, 0.25, 0.1], ["Y", "4c", 0.3017, 0.25, 0.8657], ["Cu", "4c", 0.4108, 0.25, 0.4991], ["S", "4c", 0.0114, 0.25, 0.699], ["S", "4c", 0.0931, 0.25, 0.9281], ["S", "4c", 0.1134, 0.25, 0.4651], ["S", "4c", 0.2626, 0.25, 0.2705], ["S", "4c", 0.3131, 0.25, 0.6135]]}}, "values": {"formation_energy_eV_per_atom": -2.142, "energy_above_hull_meV_per_atom": 0, "cohesive_energy_eV_per_atom": 5.55, "band_gap_eV": 0.9, "gap_is_direct": true, "least_direct_gap_eV": 0.9, "density_g_per_cm3": 4.89, "volume_Å3_per_atom": 22.3, "magnetic_order": "none", "dimensions_of_bonding": 3, "is_polar": false, "nearest_neighbours_Å": {"Cu–S": 2.27, "Y–S": 2.67, "La–S": 2.94}, "neighbours": {"La1": "8 S at 2.96 to 3.25 Å and 1 Cu at 3.27 Å", "La2": "8 S at 2.94 to 3.17 Å", "Y": "6 S (2 at 2.67, 2 at 2.70 and 2 at 2.81 Å) [YS₆ octahedron, angles 85 to 96°]", "Cu": "4 S (1 at 2.27, 2 at 2.34 and 1 at 2.46 Å), 2 Cu at 2.86 Å and 1 La at 3.27 Å [CuS₄, with angles of 91, 107, 115 and 117°]", "S1": "1 Y at 2.70 Å and 4 La (2 at 2.96 and 2 at 2.97 Å)", "S2": "3 Cu (2 at 2.34 and 1 at 2.46 Å), 1 Y at 2.70 Å and 2 La at 3.01 Å", "S3 and S4": "2 Y at 2.67 to 2.81 Å and 3 La at 3.04 to 3.25 Å", "S5": "1 Cu at 2.27 Å and 4 La (2 at 2.94 and 2 at 2.96 Å)"}, "shortest_distances_of_other_pairs_Å": {"Y–Cu": 3.96, "La–La": 3.98, "Y–Y": 3.98}, "lowest_mixture_of_other_formulas": [{"formula": "LaYS3", "space_group": "P2_1/m", "share_of_atoms": 0.556, "formation_energy_eV_per_atom": -2.476, "structure_is_from": "the Materials Project"}, {"formula": "LaCuS2", "space_group": "Pnma", "share_of_atoms": 0.444, "formation_energy_eV_per_atom": -1.706, "structure_is_from": "our own calculations"}], "energy_above_that_mixture_meV_per_atom": -8}, "notes_on_the_results": {"notes": ["Through its 8 S, La1 shares faces with 4 La, edges with 4 Y and 3 Cu, and corners with 6 La and 2 Cu. Through its 8 S, La2 shares faces with 4 La, edges with 2 La and 3 Y, and corners with 4 La, 4 Y and 2 Cu. Through its 6 S, Y shares edges with 7 La and 2 Y, and corners with 4 La and 3 Cu. Through its 4 S, Cu shares edges with 3 La and 2 Cu, and corners with 4 La, 3 Y and 2 Cu (Cu–S–Cu 117°).", "The formation energy is relative to double hcp La, hcp Y (ferromagnetic in r²SCAN, unlike the real metal; the moments lower that metal by about 40 meV per Y atom), fcc Cu and orthorhombic S₈.", "The relaxed crystal is itself among the listed phases, one built by analogy with a form of La₂CuInS₅.", "No moments survive from a start with parallel spins.", "The band gap is direct, at Γ."]}, "run_times": {"relaxation_and_ground_state": ["The learned potential PET-MAD, first guess at the structure, which DFT may not use (36 atoms): 11 s on 4 vCPUs (AMD EPYC).", "r²SCAN single point, 3 runs (36 atoms): from 18 s (12 k-points, spin-polarised) to 22 s (60 k-points) on 16 vCPUs (AMD EPYC), summing to 61 s.", "r²SCAN relaxation (36 atoms, 24 k-points, 7 steps): 27 s on 16 vCPUs (AMD EPYC).", "r²SCAN single point with band energies, 2 runs (36 atoms, 32 k-points): 18 s (bands at 4 k-points) and 49 s (bands at 64 k-points) on 16 vCPUs (AMD EPYC).", "Together these used 42 vCPU-minutes."]}}